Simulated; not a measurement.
{"series": "A film of a polar (Pca2₁) fluorite-type crystal (111), 6 cation planes thick, at the polar bulk's lattice, between W-ended WN(0001) electrodes", "what_changes": "the film", "about": "These values are gathered from the members' own records, and the series may have further members that aren't given here. A pair of members is compared in the methods that have both. The methods disagree on it if two put it in opposite orders, each by more than any stated margin, and it's otherwise too close to tell if one is within that margin. Signs are counted likewise. A percentage is null where the mean size is within the margin. Agreement between methods doesn't show that they're right.", "quantities": [{"quantity": "the electron barrier at the top electrode, with the polarisation pointing towards it, with HSE06's band edges, in eV", "methods_and_checks": ["Each is a shorted, periodic stack at 0 K, relaxed in r²SCAN+rVV10 in VASP from one domain, with interfaces that the learned potential PET-MAD proposed. The other methods are single points on that structure. The electrodes are strained onto the film, by amounts and in cells that can differ between members. An alloy is one ordered arrangement. A stack with an electrode of pure Fe, Co or Ni has collinear spin, and any other has no spin, even if it's magnetic. A barrier is the distance from the Fermi level to the film's band edge, extrapolated to its outermost cations along the straight line of the electrostatic potential at its middle's atoms, whose slope is the field. In a polar (001) fluorite that line is fitted with a tail from each face, which falls to 31% a plane, so its field is the one that the middle would have without the faces' distortions. The values with HSE06's edges are r²SCAN+rVV10's, moved by HSE06's shift of the edge in the film's bulk, so for one bulk their changes are r²SCAN+rVV10's own. These ideal interfaces miss our marks against measured ones, which are rough, oxidised and full of defects. Our 52 barriers with HSE06's edges are a mean of 0.6 eV (28%) off, counting three that we couldn't calculate as wholly wrong, and their changes between electrodes 0.47 eV (94%), with 71% of signs right. In GaN the Fermi level always came out too near the valence band, by up to 1.2 eV. In our own tests, HSE06 in the whole stack differed from its edges alone by a mean of 0.15 eV, and by up to 0.7 (25%). An electrode twice as thick moved two stacks' barriers by up to 0.07 eV (3%), and Quantum ESPRESSO matched VASP's PBEsol barriers to a mean of 0.01 eV (under 1%). Faces of nearly the same energy can have very different barriers, and the search can miss a lower one. Between HfO₂, Hf₀.₅Zr₀.₅O₂ and ZrO₂ on one electrode, beyond the usual shift between those films, 30% of the barriers differed by over 0.25 eV (14% of their mean), and the worst by 2.5 eV, which can reverse the change on switching. So such a difference may come from the face that was found, and not from the film or electrode."], "members": [{"member": "HfO₂", "note": "Its cell has 45 Å², with an electrode strained by up to 5%.", "HSE06's edges on r²SCAN+rVV10's line-up": 2.77}, {"member": "Hf₀.₅Zr₀.₅O₂", "note": "Its cell has 45 Å², with an electrode strained by up to 5%.", "HSE06's edges on r²SCAN+rVV10's line-up": 2.41}, {"member": "ZrO₂", "note": "Its cell has 46 Å², with an electrode strained by up to 4%.", "HSE06's edges on r²SCAN+rVV10's line-up": 2.22}]}, {"quantity": "the electron barrier at the top electrode, with the polarisation pointing towards it, in eV", "methods_and_checks": ["Each is a shorted, periodic stack at 0 K, relaxed in r²SCAN+rVV10 in VASP from one domain, with interfaces that the learned potential PET-MAD proposed. The other methods are single points on that structure. The electrodes are strained onto the film, by amounts and in cells that can differ between members. An alloy is one ordered arrangement. A stack with an electrode of pure Fe, Co or Ni has collinear spin, and any other has no spin, even if it's magnetic. A barrier is the distance from the Fermi level to the film's band edge, extrapolated to its outermost cations along the straight line of the electrostatic potential at its middle's atoms, whose slope is the field. In a polar (001) fluorite that line is fitted with a tail from each face, which falls to 31% a plane, so its field is the one that the middle would have without the faces' distortions. These ideal interfaces miss our marks against measured ones, which are rough, oxidised and full of defects. Our 52 barriers with HSE06's edges are a mean of 0.6 eV (28%) off, counting three that we couldn't calculate as wholly wrong, and their changes between electrodes 0.47 eV (94%), with 71% of signs right. In GaN the Fermi level always came out too near the valence band, by up to 1.2 eV. In our own tests, HSE06 in the whole stack differed from its edges alone by a mean of 0.15 eV, and by up to 0.7 (25%). An electrode twice as thick moved two stacks' barriers by up to 0.07 eV (3%), and Quantum ESPRESSO matched VASP's PBEsol barriers to a mean of 0.01 eV (under 1%). Faces of nearly the same energy can have very different barriers, and the search can miss a lower one. Between HfO₂, Hf₀.₅Zr₀.₅O₂ and ZrO₂ on one electrode, beyond the usual shift between those films, 30% of the barriers differed by over 0.25 eV (14% of their mean), and the worst by 2.5 eV, which can reverse the change on switching. So such a difference may come from the face that was found, and not from the film or electrode."], "members": [{"member": "HfO₂", "note": "Its cell has 45 Å², with an electrode strained by up to 5%.", "r²SCAN+rVV10": 2.34, "PBEsol": 2.04, "LDA": 1.96, "RPBE": 2.19, "TASK": 2.86}, {"member": "Hf₀.₅Zr₀.₅O₂", "note": "Its cell has 45 Å², with an electrode strained by up to 5%.", "r²SCAN+rVV10": 1.99, "PBEsol": 1.71, "LDA": 1.66, "RPBE": 1.78, "TASK": 2.36}, {"member": "ZrO₂", "note": "Its cell has 46 Å², with an electrode strained by up to 4%.", "r²SCAN+rVV10": 1.81, "PBEsol": 1.54, "LDA": 1.5, "RPBE": 1.6, "TASK": 2.17}], "agreement": {"margin": 0.05, "all methods": {"on_each_member's_sign": {"agree": 3, "disagree": 0}, "on_each_pair's_order": {"agree": 3, "disagree": 0}}, "PBEsol against r²SCAN+rVV10": {"on_each_member's_sign": {"agree": 3, "disagree": 0}, "on_each_pair's_order": {"agree": 3, "disagree": 0}, "mean_difference": -0.283, "mean_absolute_difference_as_percent_of_the_mean_size": 13.8, "mean_absolute_difference_in_changes_between_members_as_percent_of_their_mean_size": 5.7}, "LDA against r²SCAN+rVV10": {"on_each_member's_sign": {"agree": 3, "disagree": 0}, "on_each_pair's_order": {"agree": 3, "disagree": 0}, "mean_difference": -0.34, "mean_absolute_difference_as_percent_of_the_mean_size": 16.6, "mean_absolute_difference_in_changes_between_members_as_percent_of_their_mean_size": 13.2}, "RPBE against r²SCAN+rVV10": {"on_each_member's_sign": {"agree": 3, "disagree": 0}, "on_each_pair's_order": {"agree": 3, "disagree": 0}, "mean_difference": -0.19, "mean_absolute_difference_as_percent_of_the_mean_size": 9.3, "mean_absolute_difference_in_changes_between_members_as_percent_of_their_mean_size": 11.3}, "TASK against r²SCAN+rVV10": {"on_each_member's_sign": {"agree": 3, "disagree": 0}, "on_each_pair's_order": {"agree": 3, "disagree": 0}, "mean_difference": 0.417, "mean_absolute_difference_as_percent_of_the_mean_size": 20.4, "mean_absolute_difference_in_changes_between_members_as_percent_of_their_mean_size": 30.2}}}, {"quantity": "the electron barrier at the top electrode, with the polarisation pointing away from it, with HSE06's band edges, in eV", "methods_and_checks": ["Each is a shorted, periodic stack at 0 K, relaxed in r²SCAN+rVV10 in VASP from one domain, with interfaces that the learned potential PET-MAD proposed. The other methods are single points on that structure. The electrodes are strained onto the film, by amounts and in cells that can differ between members. An alloy is one ordered arrangement. A stack with an electrode of pure Fe, Co or Ni has collinear spin, and any other has no spin, even if it's magnetic. A barrier is the distance from the Fermi level to the film's band edge, extrapolated to its outermost cations along the straight line of the electrostatic potential at its middle's atoms, whose slope is the field. In a polar (001) fluorite that line is fitted with a tail from each face, which falls to 31% a plane, so its field is the one that the middle would have without the faces' distortions. The values with HSE06's edges are r²SCAN+rVV10's, moved by HSE06's shift of the edge in the film's bulk, so for one bulk their changes are r²SCAN+rVV10's own. These ideal interfaces miss our marks against measured ones, which are rough, oxidised and full of defects. Our 52 barriers with HSE06's edges are a mean of 0.6 eV (28%) off, counting three that we couldn't calculate as wholly wrong, and their changes between electrodes 0.47 eV (94%), with 71% of signs right. In GaN the Fermi level always came out too near the valence band, by up to 1.2 eV. In our own tests, HSE06 in the whole stack differed from its edges alone by a mean of 0.15 eV, and by up to 0.7 (25%). An electrode twice as thick moved two stacks' barriers by up to 0.07 eV (3%), and Quantum ESPRESSO matched VASP's PBEsol barriers to a mean of 0.01 eV (under 1%). Faces of nearly the same energy can have very different barriers, and the search can miss a lower one. Between HfO₂, Hf₀.₅Zr₀.₅O₂ and ZrO₂ on one electrode, beyond the usual shift between those films, 30% of the barriers differed by over 0.25 eV (14% of their mean), and the worst by 2.5 eV, which can reverse the change on switching. So such a difference may come from the face that was found, and not from the film or electrode."], "members": [{"member": "HfO₂", "note": "Its cell has 45 Å², with an electrode strained by up to 5%.", "HSE06's edges on r²SCAN+rVV10's line-up": 2.05}, {"member": "Hf₀.₅Zr₀.₅O₂", "note": "Its cell has 45 Å², with an electrode strained by up to 5%.", "HSE06's edges on r²SCAN+rVV10's line-up": 1.78}, {"member": "ZrO₂", "note": "Its cell has 46 Å², with an electrode strained by up to 4%.", "HSE06's edges on r²SCAN+rVV10's line-up": 1.61}]}, {"quantity": "the electron barrier at the top electrode, with the polarisation pointing away from it, in eV", "methods_and_checks": ["Each is a shorted, periodic stack at 0 K, relaxed in r²SCAN+rVV10 in VASP from one domain, with interfaces that the learned potential PET-MAD proposed. The other methods are single points on that structure. The electrodes are strained onto the film, by amounts and in cells that can differ between members. An alloy is one ordered arrangement. A stack with an electrode of pure Fe, Co or Ni has collinear spin, and any other has no spin, even if it's magnetic. A barrier is the distance from the Fermi level to the film's band edge, extrapolated to its outermost cations along the straight line of the electrostatic potential at its middle's atoms, whose slope is the field. In a polar (001) fluorite that line is fitted with a tail from each face, which falls to 31% a plane, so its field is the one that the middle would have without the faces' distortions. These ideal interfaces miss our marks against measured ones, which are rough, oxidised and full of defects. Our 52 barriers with HSE06's edges are a mean of 0.6 eV (28%) off, counting three that we couldn't calculate as wholly wrong, and their changes between electrodes 0.47 eV (94%), with 71% of signs right. In GaN the Fermi level always came out too near the valence band, by up to 1.2 eV. In our own tests, HSE06 in the whole stack differed from its edges alone by a mean of 0.15 eV, and by up to 0.7 (25%). An electrode twice as thick moved two stacks' barriers by up to 0.07 eV (3%), and Quantum ESPRESSO matched VASP's PBEsol barriers to a mean of 0.01 eV (under 1%). Faces of nearly the same energy can have very different barriers, and the search can miss a lower one. Between HfO₂, Hf₀.₅Zr₀.₅O₂ and ZrO₂ on one electrode, beyond the usual shift between those films, 30% of the barriers differed by over 0.25 eV (14% of their mean), and the worst by 2.5 eV, which can reverse the change on switching. So such a difference may come from the face that was found, and not from the film or electrode."], "members": [{"member": "HfO₂", "note": "Its cell has 45 Å², with an electrode strained by up to 5%.", "r²SCAN+rVV10": 1.62, "PBEsol": 1.38, "LDA": 1.31, "RPBE": 1.52, "TASK": 2.09}, {"member": "Hf₀.₅Zr₀.₅O₂", "note": "Its cell has 45 Å², with an electrode strained by up to 5%.", "r²SCAN+rVV10": 1.36, "PBEsol": 1.14, "LDA": 1.09, "RPBE": 1.2, "TASK": 1.69}, {"member": "ZrO₂", "note": "Its cell has 46 Å², with an electrode strained by up to 4%.", "r²SCAN+rVV10": 1.2, "PBEsol": 0.99, "LDA": 0.96, "RPBE": 1.05, "TASK": 1.51}], "agreement": {"margin": 0.05, "all methods": {"on_each_member's_sign": {"agree": 3, "disagree": 0}, "on_each_pair's_order": {"agree": 3, "disagree": 0}}, "PBEsol against r²SCAN+rVV10": {"on_each_member's_sign": {"agree": 3, "disagree": 0}, "on_each_pair's_order": {"agree": 3, "disagree": 0}, "mean_difference": -0.223, "mean_absolute_difference_as_percent_of_the_mean_size": 16.0, "mean_absolute_difference_in_changes_between_members_as_percent_of_their_mean_size": 7.1}, "LDA against r²SCAN+rVV10": {"on_each_member's_sign": {"agree": 3, "disagree": 0}, "on_each_pair's_order": {"agree": 3, "disagree": 0}, "mean_difference": -0.273, "mean_absolute_difference_as_percent_of_the_mean_size": 19.6, "mean_absolute_difference_in_changes_between_members_as_percent_of_their_mean_size": 16.7}, "RPBE against r²SCAN+rVV10": {"on_each_member's_sign": {"agree": 3, "disagree": 0}, "on_each_pair's_order": {"agree": 3, "disagree": 0}, "mean_difference": -0.137, "mean_absolute_difference_as_percent_of_the_mean_size": 9.8, "mean_absolute_difference_in_changes_between_members_as_percent_of_their_mean_size": 14.3}, "TASK against r²SCAN+rVV10": {"on_each_member's_sign": {"agree": 3, "disagree": 0}, "on_each_pair's_order": {"agree": 3, "disagree": 0}, "mean_difference": 0.37, "mean_absolute_difference_as_percent_of_the_mean_size": 26.6, "mean_absolute_difference_in_changes_between_members_as_percent_of_their_mean_size": 38.1}}}, {"quantity": "the upward polarisation in the film's middle, as a share of the bulk's at the same strain, after relaxing from the upward state", "methods_and_checks": ["Each is a shorted, periodic stack at 0 K, relaxed in r²SCAN+rVV10 in VASP from one domain, with interfaces that the learned potential PET-MAD proposed. The other methods are single points on that structure. The electrodes are strained onto the film, by amounts and in cells that can differ between members. An alloy is one ordered arrangement. A stack with an electrode of pure Fe, Co or Ni has collinear spin, and any other has no spin, even if it's magnetic. The barriers' changes on switching also miss our mark. Eight are a mean of 0.7 eV (130%) from measured ones, which is worse than guessing no change. SrRuO₃'s screening length on BaTiO₃ is 2.1 and 3.4 times two measured ones. An electrode twice as thick moved two stacks' changes by 0.05 eV (14 and 10%). Faces of nearly the same energy can have very different barriers, and the search can miss a lower one. Between HfO₂, Hf₀.₅Zr₀.₅O₂ and ZrO₂ on one electrode, beyond the usual shift between those films, 30% of the barriers differed by over 0.25 eV (14% of their mean), and the worst by 2.5 eV, which can reverse the change on switching. So such a difference may come from the face that was found, and not from the film or electrode."], "members": [{"member": "HfO₂", "note": "Its cell has 45 Å², with an electrode strained by up to 5%.", "r²SCAN+rVV10": 1.22}, {"member": "Hf₀.₅Zr₀.₅O₂", "note": "Its cell has 45 Å², with an electrode strained by up to 5%.", "r²SCAN+rVV10": 1.22}, {"member": "ZrO₂", "note": "Its cell has 46 Å², with an electrode strained by up to 4%.", "r²SCAN+rVV10": 1.26}]}, {"quantity": "the top electrode's electron barrier with the polarisation pointing away from it, less that with it pointing towards it, in eV", "methods_and_checks": ["Each is a shorted, periodic stack at 0 K, relaxed in r²SCAN+rVV10 in VASP from one domain, with interfaces that the learned potential PET-MAD proposed. The other methods are single points on that structure. The electrodes are strained onto the film, by amounts and in cells that can differ between members. An alloy is one ordered arrangement. A stack with an electrode of pure Fe, Co or Ni has collinear spin, and any other has no spin, even if it's magnetic. A barrier is the distance from the Fermi level to the film's band edge, extrapolated to its outermost cations along the straight line of the electrostatic potential at its middle's atoms, whose slope is the field. In a polar (001) fluorite that line is fitted with a tail from each face, which falls to 31% a plane, so its field is the one that the middle would have without the faces' distortions. A cubic electrode on a perovskite starts from one registry in both polarities, and otherwise each polarity has its own lowest interfaces. A change in their bonding can outweigh the imperfect screening, and reverse the sign. The barriers' changes on switching also miss our mark. Eight are a mean of 0.7 eV (130%) from measured ones, which is worse than guessing no change. SrRuO₃'s screening length on BaTiO₃ is 2.1 and 3.4 times two measured ones. An electrode twice as thick moved two stacks' changes by 0.05 eV (14 and 10%). Faces of nearly the same energy can have very different barriers, and the search can miss a lower one. Between HfO₂, Hf₀.₅Zr₀.₅O₂ and ZrO₂ on one electrode, beyond the usual shift between those films, 30% of the barriers differed by over 0.25 eV (14% of their mean), and the worst by 2.5 eV, which can reverse the change on switching. So such a difference may come from the face that was found, and not from the film or electrode."], "members": [{"member": "HfO₂", "note": "Its cell has 45 Å², with an electrode strained by up to 5%.", "r²SCAN+rVV10": -0.72, "PBEsol": -0.66, "LDA": -0.65, "RPBE": -0.67, "TASK": -0.77}, {"member": "Hf₀.₅Zr₀.₅O₂", "note": "Its cell has 45 Å², with an electrode strained by up to 5%.", "r²SCAN+rVV10": -0.63, "PBEsol": -0.57, "LDA": -0.57, "RPBE": -0.58, "TASK": -0.67}, {"member": "ZrO₂", "note": "Its cell has 46 Å², with an electrode strained by up to 4%.", "r²SCAN+rVV10": -0.61, "PBEsol": -0.54, "LDA": -0.54, "RPBE": -0.55, "TASK": -0.66}], "agreement": {"margin": 0.05, "all methods": {"on_each_member's_sign": {"agree": 3, "disagree": 0}, "on_each_pair's_order": {"agree": 2, "disagree": 0, "too_close_to_tell": 1}}, "PBEsol against r²SCAN+rVV10": {"on_each_member's_sign": {"agree": 3, "disagree": 0}, "on_each_pair's_order": {"agree": 2, "disagree": 0, "too_close_to_tell": 1}, "mean_difference": 0.0633, "mean_absolute_difference_as_percent_of_the_mean_size": 9.7, "mean_absolute_difference_in_changes_between_members_as_percent_of_their_mean_size": 9.1}, "LDA against r²SCAN+rVV10": {"on_each_member's_sign": {"agree": 3, "disagree": 0}, "on_each_pair's_order": {"agree": 2, "disagree": 0, "too_close_to_tell": 1}, "mean_difference": 0.0667, "mean_absolute_difference_as_percent_of_the_mean_size": 10.2, "mean_absolute_difference_in_changes_between_members_as_percent_of_their_mean_size": 9.1}, "RPBE against r²SCAN+rVV10": {"on_each_member's_sign": {"agree": 3, "disagree": 0}, "on_each_pair's_order": {"agree": 2, "disagree": 0, "too_close_to_tell": 1}, "mean_difference": 0.0533, "mean_absolute_difference_as_percent_of_the_mean_size": 8.2, "mean_absolute_difference_in_changes_between_members_as_percent_of_their_mean_size": 9.1}, "TASK against r²SCAN+rVV10": {"on_each_member's_sign": {"agree": 3, "disagree": 0}, "on_each_pair's_order": {"agree": 2, "disagree": 0, "too_close_to_tell": 1}, "mean_difference": -0.0467, "mean_absolute_difference_as_percent_of_the_mean_size": 7.1, "mean_absolute_difference_in_changes_between_members_as_percent_of_their_mean_size": 9.1}}}, {"quantity": "the top electrode's effective screening length, in Å", "methods_and_checks": ["Each is a shorted, periodic stack at 0 K, relaxed in r²SCAN+rVV10 in VASP from one domain, with interfaces that the learned potential PET-MAD proposed. The other methods are single points on that structure. The electrodes are strained onto the film, by amounts and in cells that can differ between members. An alloy is one ordered arrangement. A stack with an electrode of pure Fe, Co or Ni has collinear spin, and any other has no spin, even if it's magnetic. A barrier is the distance from the Fermi level to the film's band edge, extrapolated to its outermost cations along the straight line of the electrostatic potential at its middle's atoms, whose slope is the field. In a polar (001) fluorite that line is fitted with a tail from each face, which falls to 31% a plane, so its field is the one that the middle would have without the faces' distortions. The effective screening length is ε₀ times the barrier's change on switching, over the displacement field's. A cubic electrode on a perovskite starts from one registry in both polarities, and otherwise each polarity has its own lowest interfaces. A change in their bonding can outweigh the imperfect screening, and reverse the sign. The barriers' changes on switching also miss our mark. Eight are a mean of 0.7 eV (130%) from measured ones, which is worse than guessing no change. SrRuO₃'s screening length on BaTiO₃ is 2.1 and 3.4 times two measured ones. An electrode twice as thick moved two stacks' changes by 0.05 eV (14 and 10%). Faces of nearly the same energy can have very different barriers, and the search can miss a lower one. Between HfO₂, Hf₀.₅Zr₀.₅O₂ and ZrO₂ on one electrode, beyond the usual shift between those films, 30% of the barriers differed by over 0.25 eV (14% of their mean), and the worst by 2.5 eV, which can reverse the change on switching. So such a difference may come from the face that was found, and not from the film or electrode."], "members": [{"member": "HfO₂", "note": "Its cell has 45 Å², with an electrode strained by up to 5%.", "r²SCAN+rVV10": -0.078}, {"member": "Hf₀.₅Zr₀.₅O₂", "note": "Its cell has 45 Å², with an electrode strained by up to 5%.", "r²SCAN+rVV10": -0.068}, {"member": "ZrO₂", "note": "Its cell has 46 Å², with an electrode strained by up to 4%.", "r²SCAN+rVV10": -0.064}]}, {"quantity": "the field along the polarisation, in MV/cm", "methods_and_checks": ["Each is a shorted, periodic stack at 0 K, relaxed in r²SCAN+rVV10 in VASP from one domain, with interfaces that the learned potential PET-MAD proposed. The other methods are single points on that structure. The electrodes are strained onto the film, by amounts and in cells that can differ between members. An alloy is one ordered arrangement. A stack with an electrode of pure Fe, Co or Ni has collinear spin, and any other has no spin, even if it's magnetic. A barrier is the distance from the Fermi level to the film's band edge, extrapolated to its outermost cations along the straight line of the electrostatic potential at its middle's atoms, whose slope is the field. In a polar (001) fluorite that line is fitted with a tail from each face, which falls to 31% a plane, so its field is the one that the middle would have without the faces' distortions. A cubic electrode on a perovskite starts from one registry in both polarities, and otherwise each polarity has its own lowest interfaces. A change in their bonding can outweigh the imperfect screening, and reverse the sign. The barriers' changes on switching also miss our mark. Eight are a mean of 0.7 eV (130%) from measured ones, which is worse than guessing no change. SrRuO₃'s screening length on BaTiO₃ is 2.1 and 3.4 times two measured ones. An electrode twice as thick moved two stacks' changes by 0.05 eV (14 and 10%). Faces of nearly the same energy can have very different barriers, and the search can miss a lower one. Between HfO₂, Hf₀.₅Zr₀.₅O₂ and ZrO₂ on one electrode, beyond the usual shift between those films, 30% of the barriers differed by over 0.25 eV (14% of their mean), and the worst by 2.5 eV, which can reverse the change on switching. So such a difference may come from the face that was found, and not from the film or electrode."], "members": [{"member": "HfO₂", "note": "Its cell has 45 Å², with an electrode strained by up to 5%.", "r²SCAN+rVV10": 4.91, "PBEsol": 4.49, "LDA": 4.43, "RPBE": 4.54, "TASK": 5.25}, {"member": "Hf₀.₅Zr₀.₅O₂", "note": "Its cell has 45 Å², with an electrode strained by up to 5%.", "r²SCAN+rVV10": 4.27, "PBEsol": 3.87, "LDA": 3.83, "RPBE": 3.91, "TASK": 4.56}, {"member": "ZrO₂", "note": "Its cell has 46 Å², with an electrode strained by up to 4%.", "r²SCAN+rVV10": 4.14, "PBEsol": 3.67, "LDA": 3.65, "RPBE": 3.73, "TASK": 4.46}], "agreement": {"margin": 0.3, "all methods": {"on_each_member's_sign": {"agree": 3, "disagree": 0}, "on_each_pair's_order": {"agree": 2, "disagree": 0, "too_close_to_tell": 1}}, "PBEsol against r²SCAN+rVV10": {"on_each_member's_sign": {"agree": 3, "disagree": 0}, "on_each_pair's_order": {"agree": 2, "disagree": 0, "too_close_to_tell": 1}, "mean_difference": -0.43, "mean_absolute_difference_as_percent_of_the_mean_size": 9.7, "mean_absolute_difference_in_changes_between_members_as_percent_of_their_mean_size": 9.1}, "LDA against r²SCAN+rVV10": {"on_each_member's_sign": {"agree": 3, "disagree": 0}, "on_each_pair's_order": {"agree": 2, "disagree": 0, "too_close_to_tell": 1}, "mean_difference": -0.47, "mean_absolute_difference_as_percent_of_the_mean_size": 10.6, "mean_absolute_difference_in_changes_between_members_as_percent_of_their_mean_size": 6.5}, "RPBE against r²SCAN+rVV10": {"on_each_member's_sign": {"agree": 3, "disagree": 0}, "on_each_pair's_order": {"agree": 2, "disagree": 0, "too_close_to_tell": 1}, "mean_difference": -0.38, "mean_absolute_difference_as_percent_of_the_mean_size": 8.6, "mean_absolute_difference_in_changes_between_members_as_percent_of_their_mean_size": 6.5}, "TASK against r²SCAN+rVV10": {"on_each_member's_sign": {"agree": 3, "disagree": 0}, "on_each_pair's_order": {"agree": 2, "disagree": 0, "too_close_to_tell": 1}, "mean_difference": 0.317, "mean_absolute_difference_as_percent_of_the_mean_size": 7.1, "mean_absolute_difference_in_changes_between_members_as_percent_of_their_mean_size": 6.5}}}]}